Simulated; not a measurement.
{"formula": "BaSnGe3O9", "space_group": "P-6c2", "property": "quasiparticle band gap", "method": {"name": "G₀W₀ from r²SCAN, without phonons or spin–orbit coupling, but for the values that name the coupling", "program": "dft", "known_error": "In our tests on 25 oxides such as SnO₂, CaO and LaAlO₃, G₀W₀ from r²SCAN missed 12 measured band gaps by 0.4 eV on average, either way, and lay 0.3 above 13 edges of absorption."}, "notes": ["For the gap with spin–orbit coupling, each band edge is moved as the coupling moves it in r²SCAN.", "Excitons absorb light below this gap: by some tens of meV in a covalent semiconductor, by up to several tenths of an eV in an oxide, and by 1 to 4 eV where molecular ions or separate groups, such as NO₂⁻ or VO₄³⁻, hold them.", "The DFT code gives the quasiparticle levels, and our own scripts extrapolate them in plane waves and k-points and interpolate them onto a denser mesh of k-points."], "structure": {"cell": {"a": 6.927, "c": 10.302}, "sites": [["Ba", "2a", 0, 0, 0], ["Sn", "2c", "1/3", "2/3", 0], ["Ge", "6k", 0.4453, 0.0389, 0.25], ["O", "6k", 0.3979, 0.268, 0.25], ["O", "12l", 0.0989, 0.4092, 0.1091]], "relaxed_in": "r²SCAN", "starting_structure": "a measured one from the Crystallography Open Database"}, "values": {"band_gap_eV": 5.88, "gap_type": "indirect", "valence_top_at": "K", "conduction_bottom_at": "Γ", "least_direct_gap_eV": 6.02, "least_direct_gap_at": "Γ", "numerical_error_eV": 0.07, "quasiparticle_weight_at_valence_top": 0.78, "quasiparticle_weight_at_conduction_bottom": 0.85, "gap_between_the_same_states_in_r²SCAN_eV": 3.72, "gap_between_the_same_states_with_bare_exchange_eV": 13.5, "band_gap_with_spin_orbit_eV": 5.87, "least_direct_gap_with_spin_orbit_eV": 6.02}, "ground_state": {"method": "r²SCAN", "program": "dft", "energy_above_hull_meV_per_atom": 7, "band_gap_eV": 3.72, "band_gap_with_spin_orbit_eV": 3.71, "magnetic_order": "none"}, "notes_on_the_results": {"notes": ["On 18 k-points, with the screening and the empty bands cut off at 100 eV, G₀W₀'s gap is an unconverged 5.52 eV. Extrapolating the mesh, from 8 and 18 points, changes that by 0.00 eV. Extrapolating the basis, by runs with harder PAW files and cutoffs of up to 260 eV on a coarser mesh, and by a remainder that is fitted to higher cutoffs in small cells, changes it by +0.36 eV. The numerical error is about ±0.07 eV, mostly from the basis.", "Spin–orbit coupling changes r²SCAN's gap by under 0.02 eV."]}, "run_times": {"this_property": ["G₀W₀@r²SCAN quasiparticle energies with their ground state, 3 runs (28 atoms): from 41 s (4 k-points, 1,092 bands, 100 eV screening cutoff) to 1.8 min (4 k-points, 1,174 bands, 105 eV screening cutoff) on 4 vCPUs (AMD EPYC), summing to 4.0 min.", "G₀W₀@r²SCAN quasiparticle energies with their ground state, 2 runs (28 atoms): 59 s (4 k-points, 2,188 bands, 165 eV screening cutoff) and 78 s (18 k-points, 1,092 bands, 100 eV screening cutoff) on 16 vCPUs (AMD EPYC).", "G₀W₀@r²SCAN quasiparticle energies with their ground state (28 atoms, 4 k-points, 4,203 bands, 260 eV screening cutoff): 1.9 min on 60 vCPUs (Intel Xeon).", "r²SCAN single point with band energies (28 atoms, 48 k-points, bands at 3 k-points): 23 s on 4 vCPUs (AMD EPYC).", "r²SCAN+SOC single point with band energies (28 atoms, 48 k-points, with a search for the band edges over many further k-points): 39 s on 16 vCPUs (AMD EPYC).", "Together these used 3.0 vCPU-hours."]}}